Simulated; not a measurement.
{"formula": "Na4FeO3", "space_group": "Cc", "property": "dielectric response", "method": {"name": "r²SCAN+U (U = 2.5 eV on Fe) finite displacements for the vibrations and the Born charges, by forces and Berry phases, and HSE06 perturbation theory for the electronic permittivity, at 0 K, in its magnetic order and averaged over that order's domains", "program": "dft", "known_error": "In our tests of this method on magnetic insulators in which HSE06 gave a value, most of them with a U, the electronic permittivity was typically 5% from the measured one (12 crystals, whose mean errors reached 10%), and the static one typically 7% (15, many measured at room temperature, whose mean errors reached 21%)."}, "notes": ["Perturbation theory here doesn't take r²SCAN with spin, so the electronic permittivity is HSE06's, on the same structure.", "The indices and the reflectance, at normal incidence, hold well below the gap and above the vibrations, and the polarisability is by Clausius and Mossotti's relation. A single permittivity is a mean over directions, and the single index and the reflectance follow from the mean electronic permittivity. The principal indices are listed lowest first, and the birefringence is their spread.", "Tensors have x along a and y in the plane of a and b, and a Born tensor is that of the atom at its site's listed position, with a row for each direction of the field. An element's sites are numbered in the structure's order.", "The listed frequencies are harmonic, at Γ and transverse, with each degenerate set given once. Stability away from Γ wasn't calculated.", "The static permittivity is for a cell that keeps its shape, so it leaves out any part from a piezoelectric strain.", "The remaining notes are on the crystal's structure and ground state.", "In our tests on oxides, the gap in r²SCAN with a U missed measured ones by 0.5 eV on average, and was about as often too wide as too narrow.", "r²SCAN+U can choose the wrong magnetic order, or give one to a crystal that really has none."], "caution": "The crystal's structure or ground state is in some doubt; see the notes after the results.", "structure": {"cell": {"a": 10.924, "b": 5.774, "c": 8.154, "beta": 113.62}, "sites": [["Na", "4a", 0, 0.1558, 0], ["Na", "4a", 0.0754, 0.2884, 0.6844], ["Na", "4a", 0.174, 0.1604, 0.4002], ["Na", "4a", 0.2698, 0.3377, 0.086], ["Fe", "4a", 0.4032, 0.148, 0.7851], ["O", "4a", 0.0673, 0.4989, 0.9254], ["O", "4a", 0.2331, 0.0105, 0.6881], ["O", "4a", 0.4468, 0.4499, 0.7367]], "relaxed_in": "r²SCAN+U (U = 2.5 eV on Fe)", "starting_structure": "a calculated one from the Materials Project"}, "values": {"static_permittivity": 7.82, "electronic_permittivity": 2.98, "ionic_permittivity": 4.84, "refractive_index": 1.73, "principal_refractive_indices": [1.693, 1.707, 1.778], "birefringence": 0.084, "reflectance_below_the_gap": 0.071, "electronic_polarisability_Å3_per_formula_unit": 11.2, "static_permittivity_tensor": [[8.73, 0, 0.29], [0, 8.12, 0], [0.29, 0, 6.61]], "electronic_permittivity_tensor": [[2.99, 0, -0.11], [0, 2.87, 0], [-0.11, 0, 3.08]], "born_charges_e": [{"site": "Na1", "mean": 1.01, "tensor": [[0.96, -0.13, -0.01], [-0.08, 1.01, 0.03], [-0.02, 0.03, 1.06]]}, {"site": "Na2", "mean": 1.03, "tensor": [[1.05, -0.12, -0.08], [-0.04, 1.03, -0.04], [-0.08, -0.03, 1.01]]}, {"site": "Na3", "mean": 0.97, "tensor": [[1.04, -0.12, 0.06], [-0.06, 0.85, 0.03], [0.08, -0.01, 1.01]]}, {"site": "Na4", "mean": 1.03, "tensor": [[1.0, -0.09, 0.01], [-0.03, 1.08, 0.04], [-0.01, -0.04, 1.0]]}, {"site": "Fe", "mean": 1.1, "tensor": [[1.41, 0.47, 1.06], [0.49, 1.62, -0.53], [1.04, -0.59, 0.26]]}, {"site": "O1", "mean": -1.72, "tensor": [[-1.9, 0.26, -0.47], [0.32, -1.72, 0.32], [-0.41, 0.32, -1.55]]}, {"site": "O2", "mean": -1.68, "tensor": [[-2.06, -0.43, -0.52], [-0.47, -1.57, -0.06], [-0.55, -0.09, -1.43]]}, {"site": "O3", "mean": -1.72, "tensor": [[-1.5, -0.39, -0.05], [-0.45, -2.29, 0.33], [-0.05, 0.4, -1.36]]}], "infrared_active_frequencies_cm-1": [68, 101, 108, 117, 124, 133, 134, 141, 147, 162, 169, 170, 184, 191, 194, 195, 199, 202, 212, 215, 237, 239, 244, 245, 260, 267, 273, 276, 303, 309, 310, 317, 324, 325, 336, 344, 353, 374, 393, 530, 536, 562, 573, 579, 584], "permittivity_that_each_adds": [0.64, 0.85, 0.19, 0.46, 0.13, 0.0, 0.14, 0.01, 0.02, 0.01, 0.01, 0.04, 0.0, 0.01, 0.15, 0.0, 0.01, 0.05, 0.0, 0.08, 0.0, 0.03, 0.0, 0.02, 0.14, 0.09, 0.12, 0.01, 0.08, 0.1, 0.1, 0.0, 0.03, 0.26, 0.04, 0.2, 0.04, 0.21, 0.0, 0.08, 0.24, 0.21, 0.0, 0.0, 0.01], "other_optical_frequencies_cm-1": [], "highest_polar_longitudinal_frequency_cm-1": 647}, "ground_state": {"method": "r²SCAN+U", "program": "dft", "energy_above_hull_meV_per_atom": 0, "magnetic_order": "antiferromagnetic"}, "notes_on_the_results": {"notes": ["Of the 4.84 that the ions add to the mean permittivity, 0.85 comes from the vibration at 101 cm⁻¹ (kinetic energy 42% Na, 38% Fe and 20% O), 0.64 from that at 68 cm⁻¹ (92% Na) and 0.46 from that at 117 cm⁻¹ (88% Na). The polar vibrations' mean frequency, weighted by what each adds and taken over inverse squares, is 123 cm⁻¹.", "The lowest optical vibration's kinetic energy is 92% Na, and the highest one's 79% O and 20% Fe.", "For comparison, the crystal was relaxed again and calculated wholly in PBEsol, with a U of 3.5 eV on Fe. Its volume there is 0.4% larger. Its gap on the k-mesh is then 1.40 eV. That gives a mean electronic permittivity of 3.45 and a static one of 9.15, with the lowest vibration at 61 cm⁻¹. That relaxation, and any run in PBEsol with phonons or Berry phases, count in this record's times, but not in its values.", "The remaining notes are on the crystal's structure and ground state.", "The lowest calculated mixture of competing phases rests on the fitted energy of Fe, with which that metal's compounds are usually off by 0.1 eV for each of its atoms, and seldom by over 0.3. Alloys and other metal-rich compounds of Fe are left out in r²SCAN+U, and one of them might lower the mixture."]}, "run_times": {"this_property": ["r²SCAN+U finite-difference Γ-point phonons with their ground state (32 atoms, 40 k-points, spin-polarised): 94 min on 16 vCPUs (Intel Xeon).", "r²SCAN+U single point with Berry-phase polarisation, 97 runs (32 atoms, 60 k-points, spin-polarised): 28 s to 4.6 min each on 16 vCPUs, summing to 1.8 h.", "HSE06 single point (32 atoms, 12 k-points, spin-polarised): 6.2 min on 16 vCPUs (AMD EPYC).", "HSE06 DFPT permittivity and Born charges with their ground state (32 atoms, 12 k-points, further k-points of its own for the field's response, spin-polarised): 14 min on 32 vCPUs (Intel Xeon).", "PBEsol+U single point, 3 runs (32 atoms, spin-polarised): from 12 s (24 k-points) to 37 s (90 k-points) on 16 vCPUs (AMD EPYC), summing to 69 s.", "PBEsol+U search for the lowest filling of the orbitals (32 atoms, 6 k-points, spin-polarised, light settings): 29 s on 4 vCPUs (AMD EPYC).", "PBEsol+U relaxation (32 atoms, 24 k-points, spin-polarised, 5 steps): 26 s on 16 vCPUs (AMD EPYC).", "PBEsol+U single point with band energies, 2 runs (32 atoms, 90 k-points, spin-polarised): 44 s (bands at 33 k-points) and 62 s (bands at 91 k-points) on 16 vCPUs (AMD EPYC).", "PBEsol+U DFPT Γ-point phonons, permittivity and Born charges with their ground state (32 atoms, 60 k-points, further k-points of its own for the field's response, spin-polarised): 17 min on 16 vCPUs (Intel Xeon).", "Together these used 68 vCPU-hours."]}}